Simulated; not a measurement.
{"formula": "Cu2SnS3", "space_group": "Cc", "property": "the electronic and static permittivities, Born charges and optical vibrations at Γ", "method": {"name": "the dielectric response, starting from the crystal as relaxed in PBE0", "program": "our DFT code", "as_run": ["Our DFT code calculated the response to a field and the vibrations at Γ by perturbation theory in PBE0, for the relaxed crystal. The force constants come from a coarser k-mesh than usual, on which soft polar vibrations come out too soft."], "in_general": "Perturbation theory gives the electronic permittivity and, except in most magnets, the Born charges. Where it can't take the ground state's functional, another stands in. Harmonic vibrations give the ions' part. Against measurements, r²SCAN's electronic permittivity was typically 5% off (HSE06's 2%), at worst 31% high or 66% low, and the top frequency 3%. Across 120 crystals, r²SCAN's static permittivity was typically 4% off below 20, and 21% above. Our DFT code gives the electrons' response and force constants. A repeat uses VASP. Our own scripts take slopes where runs give only forces or Berry phases, impose symmetry and sum rules, find the modes, and apply Gonze and Lee's formulas."}, "caution": "Some of these results are doubtful; see the notes after them.", "values": {"electronic_permittivity": null, "static_permittivity": null, "refractive_index": null, "birefringence": null, "lowest_optical_vibration_at_Γ_in_cm⁻¹": null, "highest_vibration_at_Γ_without_the_longitudinal_shift_in_cm⁻¹": null, "highest_vibration_at_Γ_with_the_longitudinal_shift_in_cm⁻¹": null}, "structure": {"cell": {"a": 6.674, "b": 11.574, "c": 6.69, "beta": 109.43}, "sites": [["Cu", "4a", 0, 0.083, 0], ["Cu", "4a", 0.014, 0.2481, 0.4999], ["Sn", "4a", 0.0266, 0.4081, 0.0188], ["S", "4a", 0.3798, 0.086, 0.1254], ["S", "4a", 0.3819, 0.2561, 0.6341], ["S", "4a", 0.4037, 0.4153, 0.1332]], "relaxed_in": "PBE0", "starting_structure": "a measured one from the Crystallography Open Database"}, "notes_on_the_results": {"notes": ["Our DFT code calculated the response to a field and the vibrations at Γ by perturbation theory in PBE0, for the relaxed crystal. The force constants come from a coarser k-mesh than usual, on which soft polar vibrations come out too soft.", "This tool's values are printed only as calculated, and are too unsure to count as results. The response to a field didn't converge with the k-points of our usual mesh, nor with those of a finer one.", "Electronic permittivity ε∞, with the ions held: 7.56 along b, and from 7.39 to 7.50 in the plane of a and c, with a mean of 7.49. Well below the gap and above the vibrations, the mean gives a refractive index of 2.736, and the birefringence is 0.030.", "Born charges in e, as means over directions: Cu1 +0.89, Cu2 +0.89, Sn +3.22 (principal values +2.95, +3.24 and +3.48), S1 −1.94 (principal values −3.18, −1.54 and −1.10), S2 −1.49 (principal values −1.86, −1.39 and −1.21), S3 −1.57 (principal values −2.00, −1.41 and −1.31).", "Static permittivity, with the ions free and the cell held: 9.93 along b, and from 9.51 to 10.8 in the plane of a and c, with a mean of 10.1. Of the 2.58 that the ions add to the mean, 0.55 comes from the vibration at 232 cm⁻¹ (kinetic energy 73% S and 23% Cu), 0.36 from that at 243 cm⁻¹ (78% S and 16% Cu) and 0.24 from that at 214 cm⁻¹ (86% S). The lowest vibration that adds 0.1 or more is at 78 cm⁻¹ (59% Cu, 28% Sn and 13% S), and adds 0.11. The polar vibrations' mean frequency, weighted by what each adds and taken over inverse squares, is 192 cm⁻¹. That leaves out those under 78 cm⁻¹, which together add only 0.10.", "Optical vibrations at Γ, without the longitudinal shift, run from 56 to 377 cm⁻¹, and number 33. The lowest one's kinetic energy is 64% Cu, 20% Sn and 17% S, and the highest one's 79% S and 21% Sn. With the field that a long polar wave brings, the highest frequency in any direction is 388 cm⁻¹."], "on_the_method": {"caveats": ["This tool's values are printed only as calculated, and are too unsure to count as results."]}}, "run_times": {"this_calculation": ["Our DFT code, PBE0 DFPT Γ-point phonons with their ground state (12 atoms, 3×3×3 k-mesh): 34 min on 16 vCPUs (AMD EPYC).", "Our DFT code, PBE0 single point (12 atoms, 36 k-points): 1.7 min on 16 vCPUs (Intel Xeon).", "Our DFT code, PBE0 DFPT permittivity and Born charges with their ground state, 2 runs (12 atoms): 5.3 min (36 k-points) and 30 min (135 k-points) on 32 vCPUs.", "Together these used 28 vCPU-hours."]}}